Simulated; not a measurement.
{"formula": "Ti6Ga2N", "space_group": "P4/mmm", "property": "shifts of the vibrations at Γ with pressure", "method": {"name": "harmonic modes at Γ, from force constants by displacements in r²SCAN, in cells with 2% less and more volume, with the shape and atoms relaxed, in the same magnetic order", "program": "The DFT code, with our own scripts for the modes and their slopes", "known_error": "In our only test on a metal, Sb, the slope was nearly twice the measured one, while in 14 insulators without moments, half of 62 measured slopes, all under 10 cm⁻¹ per GPa, were met within 0.4."}, "notes": ["A Grüneisen parameter is −d ln ν/d ln V, and a slope is that times the frequency over the bulk modulus, both at zero pressure and 0 K.", "In our tests, two codes' Grüneisen parameters differed by up to 0.15 for lines above 170 cm⁻¹, and mostly by up to 0.4 for those from 90 to 150, and none under 90 was compared. For a line near 90 cm⁻¹ that pressure softens fast, they were −5.9 and −4.4.", "In our tests on 20 non-magnetic metals in r²SCAN, 1.5 times the k-points along each axis changed the highest line's Grüneisen parameter by 3% or less in 18, and by 10 and 14% in the other two.", "The k-points can move a metal's low modes far: in our tests a denser mesh raised one by half in one metal, and made a large imaginary one real in another.", "The remaining notes are on the crystal's structure and ground state.", "r²SCAN can give a metal moments that are too large, or that the real one lacks, and can choose the wrong order."], "caution": "Some of these results are doubtful; see the notes after them.", "values": {"highest_mode_slope_cm-1_per_GPa": 7.3, "highest_mode_gruneisen_parameter": 1.59, "least_gruneisen_parameter_of_modes_from_50_cm-1": 0.9, "modes": [{"frequency_cm-1": 128, "symmetry": "B2u", "allowed_in": "neither Raman nor infrared", "gruneisen_parameter": 3.1, "slope_cm-1_per_GPa": 2.8, "kinetic_energy_and_motion": "Ti 100%"}, {"frequency_cm-1": 145, "symmetry": "Eg", "allowed_in": "Raman", "gruneisen_parameter": 1.4, "slope_cm-1_per_GPa": 1.4, "kinetic_energy_and_motion": "Ga 79%, Ti 21%"}, {"frequency_cm-1": 156, "symmetry": "Eu", "allowed_in": "infrared", "gruneisen_parameter": 1.1, "slope_cm-1_per_GPa": 1.2, "kinetic_energy_and_motion": "Ti 90%"}, {"frequency_cm-1": 178, "symmetry": "A1g", "allowed_in": "Raman", "gruneisen_parameter": 1.71, "slope_cm-1_per_GPa": 2.2, "kinetic_energy_and_motion": "Ga 100%"}, {"frequency_cm-1": 181, "symmetry": "Eu", "allowed_in": "infrared", "gruneisen_parameter": 1.92, "slope_cm-1_per_GPa": 2.5, "kinetic_energy_and_motion": "Ga 60%, Ti 40%"}, {"frequency_cm-1": 185, "symmetry": "A2u", "allowed_in": "infrared", "gruneisen_parameter": 1.94, "slope_cm-1_per_GPa": 2.5, "kinetic_energy_and_motion": "Ti 50%, Ga 50%"}, {"frequency_cm-1": 198, "symmetry": "Eg", "allowed_in": "Raman", "gruneisen_parameter": 1.69, "slope_cm-1_per_GPa": 2.4, "kinetic_energy_and_motion": "Ti 79%, Ga 21%"}, {"frequency_cm-1": 207, "symmetry": "A2u", "allowed_in": "infrared", "gruneisen_parameter": 1.2, "slope_cm-1_per_GPa": 1.8, "kinetic_energy_and_motion": "Ti 80%, Ga 18%"}, {"frequency_cm-1": 221, "symmetry": "Eu", "allowed_in": "infrared", "gruneisen_parameter": 1.32, "slope_cm-1_per_GPa": 2.1, "kinetic_energy_and_motion": "Ti 85%"}, {"frequency_cm-1": 243, "symmetry": "A2u", "allowed_in": "infrared", "gruneisen_parameter": 1.68, "slope_cm-1_per_GPa": 2.9, "kinetic_energy_and_motion": "Ti 87%"}, {"frequency_cm-1": 246, "symmetry": "Eu", "allowed_in": "infrared", "gruneisen_parameter": 0.9, "slope_cm-1_per_GPa": 1.6, "kinetic_energy_and_motion": "Ti 98%"}, {"frequency_cm-1": 250, "symmetry": "B2u", "allowed_in": "neither Raman nor infrared", "gruneisen_parameter": 1.32, "slope_cm-1_per_GPa": 2.3, "kinetic_energy_and_motion": "Ti 100%"}, {"frequency_cm-1": 262, "symmetry": "Eu", "allowed_in": "infrared", "gruneisen_parameter": 1.41, "slope_cm-1_per_GPa": 2.6, "kinetic_energy_and_motion": "Ti 96%"}, {"frequency_cm-1": 282, "symmetry": "A1g", "allowed_in": "Raman", "gruneisen_parameter": 1.69, "slope_cm-1_per_GPa": 3.4, "kinetic_energy_and_motion": "Ti 100%"}, {"frequency_cm-1": 583, "symmetry": "A2u", "allowed_in": "infrared", "gruneisen_parameter": 1.27, "slope_cm-1_per_GPa": 5.2, "kinetic_energy_and_motion": "N 83%, Ti 17%; stretches Ti–N"}, {"frequency_cm-1": 643, "symmetry": "Eu", "allowed_in": "infrared", "gruneisen_parameter": 1.59, "slope_cm-1_per_GPa": 7.3, "kinetic_energy_and_motion": "N 73%, Ti 27%; stretches Ti–N"}], "bulk_modulus_GPa": 141, "percent_change_of_axes_for_1_percent_of_volume": {"a": 0.29, "c": 0.42}}, "structure": {"cell": {"a": 4.098, "c": 7.951}, "sites": [["Ti", "2e", 0, 0.5, 0.5], ["Ti", "2f", 0, 0.5, 0], ["Ti", "2g", 0, 0, 0.2622], ["Ga", "2h", 0.5, 0.5, 0.253], ["N", "1a", 0, 0, 0]], "relaxed_in": "r²SCAN", "starting_structure": "a calculated one, made by putting other elements into a structure from the Materials Project or the Crystallography Open Database and relaxing it with the learned potential PET-OMat"}, "ground_state": {"method": "r²SCAN", "program": "dft", "energy_above_hull_meV_per_atom": 54, "magnetic_order": "antiferromagnetic"}, "notes_on_the_results": {"notes": ["If it's really a metal, free electrons largely hide the infrared lines.", "Its harmonic spectrum, by frozen waves, has a mode of 72i cm⁻¹ at M, so the crystal may distort at 0 K, and all of this is for the undistorted structure. r²SCAN can invent an imaginary mode in a magnetic metal: in our test it gave a stable ferromagnet (hcp Co) a large one, in two programs."]}, "run_times": {"this_property": ["r²SCAN relaxation in a fixed cell, 5 runs (18 atoms, 324 k-points, spin-polarised): from 19 s (1 step) to 83 s (4 steps) on 16 vCPUs (AMD EPYC), summing to 3.9 min.", "r²SCAN finite-difference Γ-point phonons with their ground state, 3 runs (18 atoms, 324 k-points, spin-polarised): 16 to 50 min each on 16 vCPUs, summing to 97 min.", "Together these used 27 vCPU-hours."]}}